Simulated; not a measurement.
{"formula": "SrBiGaO5", "space_group": "C2/c", "property": "lattice thermal conductivity", "of": {"temperature_K": 300}, "method": {"name": "harmonic phonons by finite displacements in r²SCAN", "program": "Our DFT code for the forces and phonopy 4.13 for the interpolation, with our own scripts for the force constants and sums", "known_error": "In our tests of r²SCAN, 11 of 136 crystals with a measured structure had an imaginary mode, and in 7 crystals whose lowest mode was at 20i to 73i cm⁻¹, VASP's lay within 9 cm⁻¹ of it."}, "notes": ["Wavevectors q are in the reciprocal axes of the conventional cell.", "The vibrations are calculated without spin–orbit coupling, which can shift them with such heavy atoms.", "The remaining notes are on the crystal's structure and ground state.", "The gap in r²SCAN is typically 20 to 30% too narrow, by our tests."], "caution": "Some of these results are doubtful; see the notes after them.", "structure": {"cell": {"a": 7.015, "b": 9.51, "c": 7.6, "beta": 114.2}, "sites": [["Sr", "4e", 0, 0.3388, 0.25], ["Bi", "4a", 0, 0, 0], ["Ga", "4e", 0, 0.6887, 0.25], ["O", "4e", 0, 0.083, 0.25], ["O", "8f", 0.1067, 0.2041, 0.6089], ["O", "8f", 0.1869, 0.4383, 0.9207]], "relaxed_in": "r²SCAN", "starting_structure": "a calculated one from the Alexandria database"}, "values": {"conductivity_W_per_m_K": null}, "ground_state": {"method": "r²SCAN", "program": "our DFT code", "energy_above_hull_meV_per_atom": 10, "magnetic_order": "none"}, "notes_on_the_results": {"notes": ["No conductivity was calculated, since the Boltzmann equation needs every phonon to be real.", "There are imaginary modes at 2 of the 7 wavevectors that were calculated. The lowest calculated mode is 13i cm⁻¹ at q = (0, 2/3, 0). It has 82% of its kinetic energy on Sr, and moves the atoms mostly along c. Sr moves furthest. So the crystal would probably distort at 0 K, unless zero-point motion prevents it. Heat can make such a structure stable, which harmonic phonons can't show."]}, "run_times": {"this_property": ["Our DFT code, r²SCAN single point, 2 runs (16 atoms): 19 s (128 k-points) and 24 s (120 k-points) on 4 vCPUs (AMD EPYC).", "Our DFT code, r²SCAN single point, 150 runs: from 10 s (16 atoms, 128 k-points) to 53 s (48 atoms, 40 k-points) on 16 vCPUs (AMD EPYC), summing to 66 min.", "Our DFT code, r²SCAN DFPT permittivity and Born charges with their ground state (16 atoms, 84 k-points, further k-points of its own for the field's response): 46 s on 16 vCPUs (AMD EPYC).", "phonopy, phonon spectrum and thermal properties from given force constants (16 atoms): 13 s on 4 vCPUs (Intel Xeon).", "phonopy, phonon density of states from given force constants (16 atoms): 4 s on 4 vCPUs (Intel Xeon).", "Together these used 18 vCPU-hours."]}}